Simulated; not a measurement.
{"material": "amorphous SiO₂/largely crystalline HfO₂ with an oxide layer of 50% P and 50% Tc", "family": "dipole layers between amorphous silica and largely crystalline hafnia", "design": {"dopant": "P", "codopant": "Tc", "share": 50}, "added_cations_1e14_per_cm2": {"P": 3.63, "Tc": 3.63}, "method": "Learned potentials made this structure. NEP89 quenched the two films, and PET-MAD relaxed them, and then, with every mass set to 25 u, melted the middle of the stack at 5000 K, held it at 3200 K for 4.5 ps, cooled it to 1400 K in 9 ps and then to 100 K, and relaxed it. r²SCAN at 500 eV (PAW, Γ point, dipole correction) then relaxed it for up to 12 steps, towards 0.12 eV/Å. Atoms tagged 0 stayed where the potentials put them, and those tagged 2 moved as one body. The undoped stacks' and crystalline oxides' values were calculated beforehand in the DFT code, with the same PAW files. A threshold shift is the vacuum step of a blank, which is the same stack with a layer of HfO₂, less this stack's. In trials with P alone, no chain of bonds joined the silica to the hafnia in 3 of 16 cells. The shift of such a cell is that of two separate faces with the oxide between them, and not of a bonded gate stack. In trials with Tc alone, no chain of bonds joined the silica to the hafnia in 8 of 11 cells. The shift of such a cell is that of two separate faces with the oxide between them, and not of a bonded gate stack.", "check_against_measurements": "This method missed its check: for six elements, differences between mean shifts were 0.32 V off, where 0.25 was allowed and predicting no change gives 0.44. That supports a large change's direction, and not its size. The other quantities are unchecked. No measured shift was compared for P. No measured shift was compared for Tc.", "limits": "There is no silicon channel, gate metal or fixed charge, and the layer was put at the interface by hand. The potentials have no explicit long-range electrostatics. PET-MAD's energies favour large dipoles more than r²SCAN's do, so it probably exaggerates differences between layers. The slab's free faces can set its gap. The melt's height is fixed by an assumed volume for each oxide, which the added thickness mostly repeats.", "note": "This is one small glass. Its step scatters from glass to glass by 0.6 to 1.2 V, depending on the layer, so only the mean of many is a prediction. A state's shares are as the DFT code divides it among the atoms, and another division would give other shares.", "zero_of_the_shifts": "The blank only adds HfO₂ to HfO₂, which should shift nothing, yet its vacuum step lies 0.26 ± 0.05 V from that of the stack with no layer, for an unknown cause. So the zero of these shifts is unsure by about that much, and those from the blank were mostly more negative than the measured ones.", "r2SCAN": {"vacuum_step_hafnia_less_silica_eV": -1.191, "slab_gap_eV": 0.591, "highest_filled_state_shares": {"O": 0.96, "Si": 0.0, "Hf": 0.04, "P": 0.0, "Tc": 0.0}, "lowest_empty_state_shares": {"O": 0.47, "Si": 0.0, "Hf": 0.04, "P": 0.0, "Tc": 0.49}, "threshold_shift_V": 0.457, "largest_force_left_eV_per_angstrom": 0.059, "dopants": {"P": {"effective_coordination_number": 3.91, "oxygen_bond_angstrom": 1.535, "share_of_its_oxygens_on_Si": 0.2, "share_of_its_oxygens_on_Hf": 0.67}, "Tc": {"effective_coordination_number": 3.94, "oxygen_bond_angstrom": 1.721, "share_of_its_oxygens_on_Si": 0.06, "share_of_its_oxygens_on_Hf": 0.5}}, "Si_O_Si_bridges": 45, "oxygens_on_one_Si": 7, "O_O_bonds": 0}, "structure_from_the_learned_potentials": {"cell_angstrom": [10.5, 10.5, 31.0], "elements": "O O Si O O O O O O O Si O O O Si Si O O Si Si O O Si Si O O Si O Si Si O Si Si Si Si Si O Si Si O Si O Si O O O O O Si O O O O O O Si O O O O O O O Si O O Si O O O O O O Hf Hf Hf O O O Hf O O O O O Hf O O O Hf Hf Hf O O O Hf O O O O O Hf O O O O O O O Hf O O O O Hf O Hf O O Hf Hf O O O Hf O O O O O Hf O Hf Hf Hf Hf O Hf O O O Hf O Hf O O O O O P Tc O Tc P O O O O O O O O O O O Tc O O O O O Tc P O O P", "tags": "10100010110100101111011010000011100011111111101011110000100000100001011122112221211122111112122221211212212122121111121221112222222111121112222111111111111111111111111111111111", "positions_angstrom": [[8.443, 8.872, 9.85], [10.096, 2.97, 5.942], [1.189, 9.584, 11.011], [10.276, 7.886, 8.066], [8.275, 9.634, 7.422], [0.673, 5.413, 7.184], [7.766, 3.896, 10.308], [6.567, 9.819, 5.277], [1.174, 6.269, 9.603], [0.874, 0.521, 11.695], [7.968, 6.648, 6.291], [6.233, 6.207, 13.196], [10.433, 0.871, 7.487], [6.603, 4.826, 8.283], [6.446, 7.223, 11.914], [10.237, 1.318, 5.932], [3.883, 1.383, 14.246], [9.819, 2.043, 13.01], [9.848, 1.098, 11.718], [2.166, 5.456, 10.65], [8.426, 7.992, 5.436], [3.72, 2.275, 11.044], [5.064, 5.348, 13.876], [3.906, 7.888, 7.841], [3.381, 6.52, 10.843], [9.047, 0.356, 5.308], [1.273, 0.52, 8.318], [5.052, 3.951, 6.462], [8.095, 9.594, 5.809], [8.754, 8.41, 8.374], [4.972, 3.856, 13.18], [3.818, 8.066, 10.838], [3.123, 2.683, 9.554], [2.573, 0.771, 5.778], [4.541, 2.48, 6.913], [5.128, 10.182, 5.943], [2.636, 9.016, 11.422], [10.481, 2.199, 14.467], [8.889, 8.851, 11.397], [7.726, 8.135, 12.267], [6.542, 4.88, 9.915], [5.151, 8.191, 11.742], [4.228, 3.655, 11.743], [2.576, 4.212, 9.609], [9.366, 5.271, 13.207], [2.347, 10.496, 7.214], [5.211, 4.271, 10.615], [4.578, 6.407, 7.693], [9.251, 3.417, 9.914], [10.206, 4.196, 11.017], [6.606, 6.372, 10.539], [9.494, 1.88, 10.336], [7.896, 7.128, 7.86], [5.435, 1.147, 6.624], [3.135, 2.264, 6.117], [9.962, 4.317, 6.905], [8.779, 10.411, 11.891], [4.354, 2.448, 8.519], [2.32, 7.533, 7.603], [6.473, 6.124, 5.934], [8.878, 5.3, 6.181], [1.109, 0.936, 5.097], [4.126, 8.515, 9.312], [0.96, 6.769, 8.078], [9.624, 3.639, 8.351], [4.681, 8.892, 6.828], [5.628, 5.337, 7.085], [1.857, 1.799, 9.104], [3.78, 10.468, 5.018], [0.008, 8.589, 11.514], [2.776, 4.421, 12.028], [1.065, 9.848, 9.409], [5.738, 5.802, 23.971], [6.993, 2.3, 25.552], [7.896, 2.968, 16.511], [3.555, 2.481, 21.488], [8.462, 5.804, 24.157], [5.739, 2.301, 23.97], [5.701, 0.552, 25.927], [1.918, 5.132, 13.929], [5.7, 7.557, 25.927], [5.705, 4.89, 19.545], [0.107, 9.202, 19.877], [9.427, 7.722, 22.338], [0.446, 4.053, 25.919], [9.578, 7.553, 24.445], [0.544, 6.372, 14.798], [4.095, 6.434, 17.15], [9.779, 6.111, 19.995], [10.074, 7.545, 18.612], [1.567, 10.472, 19.308], [6.995, 9.299, 25.552], [1.913, 1.423, 20.723], [3.214, 2.303, 24.166], [5.742, 9.298, 23.969], [9.576, 4.053, 24.444], [0.447, 0.552, 25.919], [1.455, 6.898, 18.733], [8.463, 9.302, 24.158], [1.859, 3.741, 21.656], [5.643, 9.912, 15.031], [4.326, 7.555, 24.457], [9.386, 3.238, 17.839], [8.143, 7.551, 25.975], [2.888, 4.053, 25.979], [2.491, 9.399, 21.054], [5.7, 4.055, 25.927], [9.814, 2.295, 20.055], [8.141, 4.053, 25.971], [1.738, 9.302, 25.552], [4.247, 0.716, 22.231], [0.446, 7.552, 25.919], [7.014, 6.085, 21.43], [1.0, 5.886, 12.062], [5.064, 5.896, 21.374], [9.208, 6.482, 10.962], [0.282, 2.31, 21.822], [0.489, 5.797, 23.963], [2.139, 8.891, 15.209], [1.74, 5.8, 25.551], [6.995, 5.803, 25.552], [4.358, 7.52, 22.407], [9.542, 6.621, 16.905], [3.34, 5.806, 20.085], [9.576, 0.554, 24.446], [3.211, 9.305, 24.166], [2.887, 0.553, 25.981], [3.212, 5.804, 24.165], [0.486, 2.301, 23.964], [8.142, 0.551, 25.974], [4.327, 0.554, 24.458], [10.202, 0.439, 22.268], [8.855, 5.892, 21.784], [4.422, 9.278, 21.508], [0.595, 8.862, 21.896], [4.328, 4.055, 24.455], [0.951, 3.936, 19.043], [3.425, 7.478, 18.733], [4.481, 4.128, 22.213], [0.488, 9.298, 23.964], [8.459, 2.302, 24.158], [1.74, 2.302, 25.551], [2.886, 7.553, 25.98], [1.446, 5.446, 20.469], [0.912, 3.492, 14.431], [7.454, 0.338, 17.905], [3.662, 6.114, 13.849], [4.867, 7.844, 20.053], [9.605, 4.05, 22.262], [0.007, 2.773, 18.759], [9.28, 6.123, 15.142], [9.263, 2.031, 15.491], [0.736, 9.733, 15.532], [4.079, 5.059, 16.506], [8.249, 4.693, 15.598], [6.536, 3.016, 18.127], [0.251, 9.347, 17.194], [5.299, 5.004, 15.514], [4.312, 3.966, 17.609], [0.992, 0.938, 14.999], [2.791, 4.684, 15.842], [8.292, 7.355, 14.695], [10.049, 9.167, 14.51], [8.072, 8.382, 18.98], [1.308, 7.026, 21.633], [6.768, 9.532, 18.727], [2.875, 9.368, 18.4], [0.774, 1.541, 18.192], [6.007, 10.134, 20.203], [4.538, 2.661, 19.701], [6.388, 2.127, 15.46], [5.03, 0.936, 15.401], [9.951, 5.546, 11.81], [4.289, 0.892, 16.926], [5.643, 8.841, 17.681], [5.344, 3.635, 18.816]]}, "structure_after_r2SCAN": {"cell_angstrom": [10.5, 10.5, 31.0], "elements": "O O Si O O O O O O O Si O O O Si Si O O Si Si O O Si Si O O Si O Si Si O Si Si Si Si Si O Si Si O Si O Si O O O O O Si O O O O O O Si O O O O O O O Si O O Si O O O O O O Hf Hf Hf O O O Hf O O O O O Hf O O O Hf Hf Hf O O O Hf O O O O O Hf O O O O O O O Hf O O O O Hf O Hf O O Hf Hf O O O Hf O O O O O Hf O Hf Hf Hf Hf O Hf O O O Hf O Hf O O O O O P Tc O Tc P O O O O O O O O O O O Tc O O O O O Tc P O O P", "tags": "10100010110100101111011010000011100011111111101011110000100000100001011122112221211122111112122221211212212122121111121221112222222111121112222111111111111111111111111111111111", "positions_angstrom": [[8.477, 8.916, 9.847], [10.096, 2.97, 5.942], [1.23, 9.574, 10.982], [10.276, 7.886, 8.066], [8.275, 9.634, 7.422], [0.673, 5.413, 7.184], [7.83, 3.962, 10.327], [6.567, 9.819, 5.277], [1.172, 6.268, 9.604], [0.972, 0.521, 11.67], [7.968, 6.648, 6.291], [6.433, 6.215, 13.083], [10.433, 0.871, 7.487], [6.603, 4.826, 8.283], [6.534, 7.282, 11.838], [10.237, 1.318, 5.932], [4.364, 1.44, 13.966], [10.063, 2.133, 12.994], [9.975, 1.162, 11.719], [2.205, 5.469, 10.618], [8.426, 7.992, 5.436], [3.765, 2.305, 11.037], [5.244, 5.414, 13.775], [3.906, 7.888, 7.841], [3.429, 6.525, 10.769], [9.047, 0.356, 5.308], [1.273, 0.52, 8.318], [5.052, 3.951, 6.462], [8.095, 9.594, 5.809], [8.754, 8.41, 8.374], [5.062, 3.907, 13.149], [3.86, 8.068, 10.814], [3.132, 2.678, 9.554], [2.573, 0.771, 5.778], [4.541, 2.48, 6.913], [5.128, 10.182, 5.943], [2.662, 8.986, 11.418], [10.845, 2.246, 14.392], [8.926, 8.958, 11.391], [7.744, 8.264, 12.236], [6.598, 4.924, 9.901], [5.189, 8.189, 11.723], [4.304, 3.678, 11.718], [2.586, 4.209, 9.601], [9.583, 5.212, 13.31], [2.347, 10.496, 7.214], [5.274, 4.312, 10.603], [4.578, 6.407, 7.693], [9.303, 3.462, 9.925], [10.288, 4.232, 11.021], [6.664, 6.445, 10.454], [9.567, 1.931, 10.354], [7.896, 7.128, 7.86], [5.435, 1.147, 6.624], [3.135, 2.264, 6.117], [9.962, 4.317, 6.905], [8.873, 10.507, 11.922], [4.354, 2.448, 8.519], [2.32, 7.533, 7.603], [6.473, 6.124, 5.934], [8.878, 5.3, 6.181], [1.109, 0.936, 5.097], [4.149, 8.543, 9.298], [0.96, 6.769, 8.078], [9.624, 3.639, 8.351], [4.681, 8.892, 6.828], [5.628, 5.337, 7.085], [1.863, 1.789, 9.122], [3.78, 10.468, 5.018], [0.026, 8.616, 11.485], [2.864, 4.456, 12.011], [1.084, 9.831, 9.39], [6.277, 6.284, 23.778], [7.532, 2.782, 25.36], [8.319, 2.904, 16.546], [4.055, 2.927, 21.425], [9.0, 6.286, 23.965], [6.278, 2.782, 23.778], [6.24, 1.033, 25.734], [2.138, 5.229, 13.878], [6.238, 8.039, 25.734], [6.147, 5.287, 19.4], [0.645, 9.657, 19.648], [9.936, 8.212, 22.142], [0.985, 4.534, 25.726], [10.116, 8.034, 24.253], [0.74, 6.47, 14.745], [4.495, 6.8, 16.995], [10.275, 6.563, 19.852], [10.596, 7.959, 18.486], [2.118, 10.953, 19.176], [7.534, 9.781, 25.36], [2.43, 1.903, 20.614], [3.752, 2.785, 23.974], [6.28, 9.779, 23.776], [10.114, 4.534, 24.252], [0.986, 1.034, 25.727], [1.934, 7.302, 18.528], [9.002, 9.783, 23.966], [2.366, 4.225, 21.508], [6.118, 10.077, 14.952], [4.864, 8.037, 24.264], [9.872, 3.609, 17.653], [8.681, 8.032, 25.783], [3.426, 4.534, 25.786], [3.016, 9.876, 20.868], [6.238, 4.536, 25.735], [10.308, 2.708, 19.877], [8.679, 4.534, 25.778], [2.277, 9.783, 25.359], [4.796, 1.156, 22.059], [0.984, 8.034, 25.727], [7.522, 6.586, 21.202], [1.1, 5.927, 12.053], [5.575, 6.34, 21.214], [9.209, 6.471, 11.121], [0.777, 2.789, 21.646], [1.028, 6.278, 23.77], [2.627, 8.936, 15.04], [2.278, 6.282, 25.358], [7.533, 6.284, 25.359], [4.883, 7.983, 22.202], [9.817, 6.844, 16.854], [3.834, 6.325, 19.947], [10.115, 1.035, 24.254], [3.75, 9.787, 23.974], [3.425, 1.035, 25.789], [3.75, 6.286, 23.972], [1.024, 2.782, 23.772], [8.681, 1.033, 25.781], [4.866, 1.035, 24.265], [10.711, 0.909, 22.069], [9.34, 6.371, 21.641], [4.946, 9.734, 21.332], [1.086, 9.353, 21.715], [4.866, 4.536, 24.262], [1.411, 4.389, 18.884], [3.895, 7.932, 18.556], [5.004, 4.6, 22.044], [1.027, 9.779, 23.772], [8.998, 2.783, 23.965], [2.279, 2.784, 25.358], [3.424, 8.034, 25.787], [1.949, 5.888, 20.338], [1.29, 3.525, 14.405], [8.081, 0.99, 17.698], [3.86, 6.214, 13.712], [5.362, 8.409, 19.811], [10.124, 4.534, 22.061], [0.505, 3.201, 18.589], [9.524, 6.201, 15.208], [9.728, 2.039, 15.511], [1.182, 9.747, 15.233], [4.35, 5.388, 16.436], [8.558, 4.784, 15.625], [6.858, 3.404, 17.937], [0.588, 9.476, 16.864], [5.514, 5.171, 15.413], [4.592, 4.361, 17.599], [1.408, 0.957, 14.739], [3.009, 5.044, 15.861], [8.516, 7.372, 14.628], [10.56, 9.111, 14.186], [8.622, 8.941, 18.769], [1.795, 7.518, 21.415], [7.381, 10.138, 18.533], [3.296, 9.8, 18.165], [1.304, 1.979, 18.038], [6.647, 10.646, 20.022], [4.993, 3.044, 19.622], [6.864, 2.306, 15.227], [5.494, 1.127, 15.177], [10.048, 5.544, 11.878], [4.73, 1.231, 16.686], [6.229, 9.468, 17.534], [5.719, 4.035, 18.7]]}, "run_times": ["melt and quench of 2 cells with the learned potential PET-MAD, 64 runs (176 atoms): 3,109 to 8,227 s each on 4 vCPUs (AMD EPYC, Intel Xeon).", "r²SCAN relaxation, 126 runs (176 atoms): 161 to 2,006 s each on 16 vCPUs (AMD EPYC, Intel Xeon).", "HSE06 single point, 3 runs (176 atoms): 823 to 1,023 s each on 16 vCPUs (AMD EPYC)."]}